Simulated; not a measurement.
{"formula": "C4H5N3O5", "space_group": "P-1", "property": "electric field gradients and quadrupole couplings", "method": {"name": "r²SCAN+rVV10", "program": "dft", "known_error": "In our tests on 74 crystals, 83 quadrupole couplings of various elements lay typically 10% from the measured ones, and within 25% four times in five, though small ones can be far off."}, "notes": ["The gradients are for atoms at rest. Vzz is the tensor's principal value of largest size. A coupling is the size of eQVzz/h, for the isotope's tabulated quadrupole moment Q (Stone, IAEA, INDC(NDS)-0833, 2021). A site's number counts its element's sites in the structure's order.", "Our tests had no ²H, and no ¹⁴N in a molecule. Where water or a CH₃, NH₃ or NH₄ group turns, a measured coupling is an average, and can be far smaller.", "The remaining notes are on the crystal's structure and ground state.", "In a crystal of molecules, the gap in r²SCAN+rVV10 was typically 35 to 45% narrower than by G₀W₀ in our tests."], "caution": "Some of these results are doubtful; see the notes after them.", "structure": {"cell": {"a": 6.172, "b": 6.803, "c": 8.018, "alpha": 100, "beta": 89.7, "gamma": 109.78}, "sites": [["C", "2i", 0.0677, 0.1611, 0.3557], ["C", "2i", 0.1566, 0.0649, 0.8384], ["C", "2i", 0.2534, 0.9081, 0.7951], ["C", "2i", 0.2541, 0.2687, 0.4893], ["H", "2i", 0.1288, 0.627, 0.6146], ["H", "2i", 0.1961, 0.7909, 0.2722], ["H", "2i", 0.2482, 0.5895, 0.1827], ["H", "2i", 0.406, 0.8879, 0.8423], ["H", "2i", 0.5251, 0.2355, 0.5888], ["O", "2i", 0.1284, 0.3684, 0.9914], ["O", "2i", 0.2645, 0.4329, 0.5849], ["O", "2i", 0.2669, 0.6864, 0.2906], ["O", "2i", 0.3952, 0.1637, 0.4941], ["O", "2i", 0.429, 0.2846, 0.0402], ["N", "2i", 0.0416, 0.9784, 0.2545], ["N", "2i", 0.1075, 0.7665, 0.6722], ["N", "2i", 0.244, 0.2511, 0.9639]], "relaxed_in": "r²SCAN+rVV10", "starting_structure": "a measured one from the Crystallography Open Database"}, "values": {"sites": {"C1": {"Vzz_1e21_V_per_m2": -1.57, "asymmetry": 0.44}, "C2": {"Vzz_1e21_V_per_m2": 2.12, "asymmetry": 0.07}, "C3": {"Vzz_1e21_V_per_m2": -2.87, "asymmetry": 0.54}, "C4": {"Vzz_1e21_V_per_m2": 3.15, "asymmetry": 0.59}, "H1": {"Vzz_1e21_V_per_m2": 2.72, "asymmetry": 0.14, "isotope": "2H", "quadrupole_coupling_size_MHz": 0.188, "highest_NQR_line_MHz": 0.147}, "H2": {"Vzz_1e21_V_per_m2": 3.31, "asymmetry": 0.14, "isotope": "2H", "quadrupole_coupling_size_MHz": 0.229, "highest_NQR_line_MHz": 0.179}, "H3": {"Vzz_1e21_V_per_m2": 3.77, "asymmetry": 0.12, "isotope": "2H", "quadrupole_coupling_size_MHz": 0.261, "highest_NQR_line_MHz": 0.203}, "H4": {"Vzz_1e21_V_per_m2": 2.82, "asymmetry": 0.07, "isotope": "2H", "quadrupole_coupling_size_MHz": 0.195, "highest_NQR_line_MHz": 0.15}, "H5": {"Vzz_1e21_V_per_m2": 1.76, "asymmetry": 0.18, "isotope": "2H", "quadrupole_coupling_size_MHz": 0.122, "highest_NQR_line_MHz": 0.097}, "O1": {"Vzz_1e21_V_per_m2": -21.1, "asymmetry": 0.78, "isotope": "17O", "quadrupole_coupling_size_MHz": 13.0, "highest_NQR_line_MHz": 3.57}, "O2": {"Vzz_1e21_V_per_m2": -13.9, "asymmetry": 0.25, "isotope": "17O", "quadrupole_coupling_size_MHz": 8.59, "highest_NQR_line_MHz": 2.55}, "O3": {"Vzz_1e21_V_per_m2": -13.9, "asymmetry": 0.71, "isotope": "17O", "quadrupole_coupling_size_MHz": 8.59, "highest_NQR_line_MHz": 2.38}, "O4": {"Vzz_1e21_V_per_m2": 12.4, "asymmetry": 0.02, "isotope": "17O", "quadrupole_coupling_size_MHz": 7.67, "highest_NQR_line_MHz": 2.3}, "O5": {"Vzz_1e21_V_per_m2": -21.6, "asymmetry": 0.76, "isotope": "17O", "quadrupole_coupling_size_MHz": 13.4, "highest_NQR_line_MHz": 3.68}, "N1": {"Vzz_1e21_V_per_m2": -7.64, "asymmetry": 0.05, "Vzz_axis": "at 50° to its shortest bond (to C)", "isotope": "14N", "quadrupole_coupling_size_MHz": 3.78, "highest_NQR_line_MHz": 2.88}, "N2": {"Vzz_1e21_V_per_m2": 2.91, "asymmetry": 0.91, "Vzz_axis": "at 86° to the line to its nearest atom, an H", "isotope": "14N", "quadrupole_coupling_size_MHz": 1.44, "highest_NQR_line_MHz": 1.41}, "N3": {"Vzz_1e21_V_per_m2": -2.0, "asymmetry": 0.34, "Vzz_axis": "at 61° to its shortest bond (to O)", "isotope": "14N", "quadrupole_coupling_size_MHz": 0.988, "highest_NQR_line_MHz": 0.825}}}, "ground_state": {"method": "r²SCAN+rVV10", "program": "dft", "energy_above_hull_meV_per_atom": 313, "magnetic_order": "none"}, "notes_on_the_results": {"notes": ["By Löwdin's projections, N1's p orbital along the axis of Vzz holds 1.54 electrons, and the two across it 1.17 each on average; N2's p orbital along the axis of Vzz holds 1.18 electrons, and the two across it 1.38 each on average; N3's p orbital along the axis of Vzz holds 1.13 electrons, and the two across it 1.07 each on average. These counts move charge from anions to cations, so they compare only between sites with like neighbours, and to about 0.03 electron. In our tests such counts followed large changes of a gradient, but not always those of about 10%.", "Where the asymmetry is near 1, Vzz's sign and axis say little.", "The remaining notes are on the crystal's structure and ground state.", "Its volume ends 7% smaller than in the measured structure from which it began. The calculation leaves out thermal and zero-point expansion.", "Another structure of this formula, a measured one (COD 2207159) in space group Cmc2_1, made of separate C₄H₃O₄N₃ and H₂O groups whose atoms are bonded differently, lies 106 meV per atom below the crystal."]}, "run_times": {"this_property": ["r²SCAN+rVV10 single point with electric field gradients (34 atoms, 120 k-points): 15 s on 16 vCPUs (Intel Xeon).", "r²SCAN+rVV10 single point (34 atoms, 120 k-points): 45 s on 16 vCPUs (Intel Xeon).", "Together these used 16 vCPU-minutes."]}}